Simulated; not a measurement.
{"formula": "AgAlSnS4", "space_group": "I-4", "property": "refractive index and optical absorption", "method": {"name": "r²SCAN by independent particles, moved to HSE06's gap, without excitons, local fields, phonons or spin–orbit coupling", "program": "dft", "known_error": "In our tests on 54 crystals with direct gaps over 1.2 eV, it missed the refractive index measured below the gap by 3% on average, while Abbe numbers were about a quarter too high, and absorption near the edge was often only half the measured."}, "notes": ["The onsets share the error of HSE06's gap. In our tests on 80 compounds of Cu or Ag, HSE06 missed the measured gap by 0.35 eV on average, and was usually too narrow.", "The remaining notes are on the crystal's structure and ground state.", "r²SCAN puts Cu's and Ag's filled d levels too high, so such a compound's gap is typically 0.6 to 1.1 eV too narrow, and can close."], "structure": {"cell": {"a": 5.787, "c": 10.107}, "sites": [["Ag", "2a", 0, 0, 0], ["Al", "2c", 0, 0.5, 0.25], ["Sn", "2b", 0, 0, 0.5], ["S", "8g", 0.2292, 0.2493, 0.3603]], "relaxed_in": "r²SCAN", "starting_structure": "a calculated one, made by putting other elements into a structure from the Materials Project or the Crystallography Open Database and relaxing it with the learned potential PET-OMat"}, "values": {"refractive_index_at_long_wavelengths": 2.35, "electronic_permittivity": 5.54, "refractive_index_at_589_nm": 2.51, "refractive_index_at_589_nm_by_polarisation": {"across c": 2.53, "along c": 2.48}, "birefringence_at_long_wavelengths": 0.038, "birefringence_at_589_nm": 0.047, "abbe_number": 9.4, "onset_of_direct_absorption_at_1_per_μm_eV": 2.88, "onset_above_band_gap_eV": 0.13, "onset_of_direct_absorption_at_10_per_μm_eV": 3.26, "direct_absorption_at_589_nm_per_μm": 0, "efficiency_of_an_ideal_solar_cell_0.5_μm_thick_by_direct_absorption_percent": 5.6}, "ground_state": {"method": "r²SCAN", "program": "dft", "energy_above_hull_meV_per_atom": 28, "magnetic_order": "none"}, "notes_on_the_results": {"notes": ["Every transition is moved up by 0.66 eV, which makes the least direct gap 2.86 eV, as in HSE06. The band gap in HSE06 is 2.75 eV, and without phonons nothing is absorbed between the two.", "The transition across r²SCAN's least direct gap, at Γ, is allowed: its Kane energy 2|p|²/m is 4.50 eV, as a mean over polarisations (6.7 across c and 0.00 along c). That is summed over the 2 transitions within about 0.03 eV of the lowest. Another strong transition lies only 0.09 eV higher, and isn't counted.", "Some polarisation reaches 1 per μm at 2.87 eV, and at 2.96 eV all of them do, a spread of 0.09 eV. By axis, it is first reached at 2.87 eV across c and 2.96 eV along c.", "Up to 10 eV, the mean ε₂, smoothed by 0.1 eV, has peaks of 6.2 at 3.6 eV, 7.1 at 6.2 eV and 7.7 at 7.7 eV.", "Sunlight (AM1.5G) offers 3.5 mA/cm² above the band gap of 2.75 eV, of which a film 500 nm thick on a mirror, with no reflection at its front, absorbs 2.5 by direct transitions. With only the radiative loss of a perfect absorber with that gap, a film's efficiency would be 5.6%."]}, "run_times": {"this_property": ["HSE06 single point with band energies (7 atoms, 4×4×4 k-mesh, bands at 3 k-points): 13 s on 16 vCPUs (AMD EPYC).", "r²SCAN single point with independent-particle optics (7 atoms, 5×5×5 k-mesh, 62 bands, k·p interpolation between the k-points): 26 s on 4 vCPUs (AMD EPYC).", "r²SCAN single point with independent-particle optics (7 atoms, 5×5×5 k-mesh, 1 k-point for the optics, 13 empty bands): 13 s on 4 vCPUs (AMD EPYC).", "Together these used 6.1 vCPU-minutes."]}}